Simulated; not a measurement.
{"formula": "YMgCrS4", "space_group": "Imma", "property": "effective masses", "method": {"name": "r²SCAN without spin–orbit coupling or phonons, as the bare bands' conductivity masses, averaged over each edge's carriers at 300 K", "program": "The DFT code and BoltzTraP2 26.3.1", "known_error": "We have no test on magnets, whose masses depend strongly on the functional."}, "notes": ["A carrier's mass is the harmonic mean over directions.", "The distance to the next band is the least at one k-point, among the states within 0.1 eV of the edge.", "The moments are held in their order, which a real crystal may have lost at 300 K. Another order, even of nearly the same energy, can halve or double a heavy mass.", "The remaining notes are on the crystal's structure and ground state.", "r²SCAN can choose the wrong magnetic order, or give one to a crystal that really has none."], "caution": "The crystal's structure or ground state is in some doubt; see the notes after the results.", "structure": {"cell": {"a": 7.458, "b": 7.632, "c": 10.681}, "sites": [["Y", "4a", 0, 0, 0], ["Mg", "4e", 0, 0.25, 0.623], ["Cr", "4c", 0.25, 0.25, 0.25], ["S", "8h", 0, 0.0321, 0.2538], ["S", "8i", 0.2499, 0.25, 0.0209]], "relaxed_in": "r²SCAN", "starting_structure": "a calculated one from the Materials Project"}, "values": {"electron_mass_mₑ": 0.97, "electron_masses_by_direction_mₑ": {"along a": 0.68, "along b": 0.85, "along c": 2.3}, "electron_density_of_states_mass_mₑ": 1.6, "effective_density_of_conduction_states_at_300_K_per_cm3": 4.9e+19, "distance_to_the_next_conduction_band_of_its_spin_eV": 0.0, "hole_mass_mₑ": 1.8, "hole_masses_by_direction_mₑ": {"along b": 0.86, "along c": 3.8, "along a": 4.3}, "hole_density_of_states_mass_mₑ": 2.9, "effective_density_of_valence_states_at_300_K_per_cm3": 1.2e+20, "distance_to_the_next_valence_band_of_its_spin_eV": 0.0}, "ground_state": {"method": "r²SCAN", "program": "dft", "energy_above_hull_meV_per_atom": 74, "magnetic_order": "antiferromagnetic"}, "notes_on_the_results": {"notes": ["The magnetic cell is twice as large as the crystal's primitive cell. That folds the bands, so the next band can be the same one, brought from another wavevector.", "The remaining notes are on the crystal's structure and ground state.", "Without a U, the gap in r²SCAN of a compound with moments on an open d shell can be several times too narrow."]}, "run_times": {"this_property": ["r²SCAN single point with band energies, 7 runs (28 atoms, 64 k-points, spin-polarised): from 24 s (bands at 2 k-points) to 2.8 min (bands at 320 k-points) on 16 vCPUs (AMD EPYC), summing to 11 min.", "BoltzTraP2, band interpolation and Boltzmann transport (28 atoms, 20 bands, 609 irreducible k-points): 16 s on 4 vCPUs (AMD EPYC).", "Together these used 2.8 vCPU-hours."]}}